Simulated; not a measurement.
{"formula": "Y3Pd4Si4", "space_group": "Immm", "property": "optical response and colour of a metal", "method": {"name": "r²SCAN", "program": "dft", "known_error": "In our tests on 21 metals, its reflectance near 633 nm missed the measured one by 4 percentage points in the median, but by 19 to 28 in copper, TiN and AuAl₂, and in an earlier test by 38 in VN."}, "notes": ["The spectrum is that of independent particles, without local fields or spin–orbit coupling. The free electrons' damping isn't calculated, but taken as 0.1 eV. The transitions between bands are smeared by 0.1 eV, and their lifetimes, which would smooth peaks and dips, are left out.", "A reflectance is a flat surface's at normal incidence, and the colour is that of its mirror reflection in daylight. They and ε are means over polarisations. The film is free-standing and has that mean ε, and the sunlight is AM1.5G. The sphere is far smaller than the wavelength, and a value for a range is a mean over photon energy. The dip is the lowest clear local minimum from 390 to 750 nm, and its place is only rough.", "The lowest plasmon is taken as the first energy at which ε₁ rises through zero with an ε₂ under 2, or under 5 if that zero is sharp. The strongest peak of energy loss can lie far higher. Over 8 eV ε₁ often grazes zero, so the plasmon can be many eV wide, and another zero could have counted. Its energy hasn't been tested against measurement."], "structure": {"cell": {"a": 4.02, "b": 4.179, "c": 24.313}, "sites": [["Y", "2a", 0, 0, 0], ["Y", "4j", 0.5, 0, 0.3541], ["Pd", "4i", 0, 0, 0.2497], ["Pd", "4j", 0.5, 0, 0.0964], ["Si", "4i", 0, 0, 0.4516], ["Si", "4j", 0.5, 0, 0.1942]], "relaxed_in": "r²SCAN", "starting_structure": "a calculated one from the Alexandria database"}, "values": {"unscreened_plasma_energy_of_free_electrons_eV": 4.16, "least_unscreened_plasma_energy_over_polarisations_eV": 3.67, "polarisation_of_plasmon_and_onset": "along a", "lowest_plasmon_eV": 14.61, "interband_onset_eV": null, "reflectance_percent": {"450 nm": 30, "550 nm": 48, "633 nm": 54, "650 nm": 55}, "permittivity_at_633_nm": {"ε1": -4.6, "ε2": 8.9}, "dip_in_reflectance": {"wavelength_nm": 410, "reflectance_percent": 29}, "interband_ε2": {"0.5 eV": 89, "0.75 eV": 54, "1 eV": 30, "1.25 eV": 17, "1.5 eV": 12, "2 eV": 8.5, "3 eV": 6.6, "5 eV": 8.1}, "plasmonic_quality_−ε1/ε2_at_633_nm": 0.51, "colour_CIELAB": {"L*": 75, "a*": 1, "b*": 20, "C*": 20}, "sunlight_absorbed_by_an_opaque_piece_percent": 41, "daylight_through_a_10_nm_film_percent": 50, "width_of_hyperbolic_range_eV": 0.0, "absorption_of_a_small_sphere_in_water_um2_per_um3": {"400 to 700 nm": 27, "700 to 1350 nm": 7.4}, "mean_interband_ε2_from_800_to_2500_nm": 36}, "ground_state": {"method": "r²SCAN", "program": "dft", "energy_above_hull_meV_per_atom": 19, "magnetic_order": "none"}, "notes_on_the_results": {"notes": ["The free electrons' plasma energy is 4.16 eV (4.6 along a, 4.1 along b and 3.7 along c). The plasmon is given for light polarised along a, where the crystal conducts best. That polarisation's ε₁ first rises through zero at 1.87 eV, but with an ε₂ of 9.1 that is too damped to count as a plasmon. The lowest zero that is sharp, or has little loss, is the plasmon at 14.61 eV.", "Up to 8 eV, the mean ε₂ of the transitions between bands has a local peak of 9.7 at 3.9 eV. For light polarised along a, the ε₂ of the transitions between bands is already over 1 at 0.3 eV, the lowest energy that is looked at, so no onset is given. A clear window, in which it stays under 1 just above the plasmon, is looked for only where the plasmon lies under 5 eV.", "At 633 nm, by axis, ε is 0.10 + 9.2i along a, −3.4 + 9.5i along b and −10 + 8.0i along c. Depending on the polarisation, it reflects 41% along a, 50% along b and 72% along c, a contrast of 31 points.", "Between 0.5 and 5 eV, a small sphere of it in water absorbs with its most prominent peak at 2.43 eV, where its cross-section for each volume is 39 μm² per μm³ and ε is −3.2 + 4.2i for the polarisation that absorbs most. By 5 eV that cross-section has risen further, to 52. The sphere's plasmon needs ε₁ near −3.5 and a small ε₂.", "From 5.00 eV to 6.60 eV, ε₁ is negative for one polarisation and positive for another, and that is the widest of several such stretches. But to count as hyperbolic it has to be larger in size than ε₂ in both, and no such range is 0.05 eV wide. Within that stretch it comes nearest at 6.36 eV, where ε is 0.74 + 5.7i along a, −1.3 + 5.8i along b and −1.4 + 5.8i along c."]}, "run_times": {"this_property": ["r²SCAN single point with independent-particle optics (11 atoms, 288 k-points, 159 bands, k·p interpolation between the k-points): 3.0 min on 4 vCPUs (AMD EPYC)."]}}